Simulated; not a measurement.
{"formula": "Y5GaBi2", "space_group": "Pbam", "property": "relaxed structure and formation energy", "method": {"name": "r²SCAN+rVV10", "program": "our DFT code", "known_error": "On compounds with a large volume per atom in our tests, it missed measured formation enthalpies by 0.06 eV per atom and volumes by 1.7% on average. Its competing phases and elements may have used any of our builds. Put on one zero, their energies agreed within 0.13 meV per atom in nine of ten, but about one magnetic run in fifty ended in another state."}, "notes": ["A learned potential took the relaxation's first steps, and DFT finished it. No distortion of lower symmetry was looked for, except any that an order of spins or orbitals brings, so the crystal may be unstable against one.", "The values with spin–orbit coupling rest on a further run, with no atom moved and the spins started along c. All the others leave it out. In our tests on six compounds, our DFT code and VASP differed by 0.01 eV per atom on average in the coupling's effect on the formation energy.", "The hull is built from a list of measured and predicted phases of these elements, in the same method. Most of those were relaxed by a learned potential and then loosely by DFT, which in a few left the potential's cell as it was.", "In our tests the cohesive energies of 22 transition metals missed by 0.4 eV per atom on average, and a compound carries its elements' errors in proportion.", "Without spin–orbit coupling, which lowers free atoms of Tl, Pb, Bi and Po, the cohesive energy is too high.", "The states at the Fermi level are averaged over about 0.1 eV.", "A label such as Y1 counts that element's sites, in the structure's order.", "r²SCAN+rVV10 can give a metal moments that are too large, or that the real one lacks, and can choose the wrong order."], "values": {"formation_energy_eV_per_atom": -0.79, "energy_above_hull_meV_per_atom": 44, "cohesive_energy_eV_per_atom": 4.52, "band_gap_eV": 0.0, "states_at_fermi_level_per_eV_per_atom": 0.6, "unenhanced_sommerfeld_coefficient_mJ_per_K2_per_mol_of_atoms": 1.41, "density_g_per_cm3": 6.81, "volume_Å3_per_atom": 28.42, "magnetic_order": "ferromagnetic", "kind_of_order_is_decided_in_this_method": true, "net_moment_μB_per_formula_unit": 3.02, "formation_energy_with_spin_orbit_eV_per_atom": -0.77, "band_gap_with_spin_orbit_eV": 0.0, "states_at_fermi_level_with_spin_orbit_per_eV_per_atom": 0.58, "dimensions_of_bonding": 3, "is_polar": false, "nearest_neighbours_Å": {"Y–Ga": 2.82, "Y–Bi": 3.18}, "neighbours": {"Y1": "4 Bi at 3.18 Å and 8 Y (4 at 3.50, 2 at 3.75 and 2 at 3.80 Å)", "Y2": "1 Ga at 2.82 Å, 4 Bi (2 at 3.24 and 2 at 3.27 Å) and 4 Y (1 at 3.75 and 3 at 3.80 Å)", "Y3": "2 Ga at 2.89 Å (106° apart), 3 Bi (1 at 3.31, 1 at 3.35 and 1 at 3.48 Å) and 3 Y (1 at 3.48 and 2 at 3.50 Å)", "Ga": "6 Y (2 at 2.82 and 4 at 2.89 Å) [octahedron, angles 74 to 106°]", "Bi": "9 Y at 3.18 to 3.48 Å"}, "lowest_mixture_of_other_formulas": [{"formula": "Y5Bi3", "space_group": "Pnma", "share_of_atoms": 0.5, "formation_energy_eV_per_atom": -0.889, "structure_is_from": "the Materials Project"}, {"formula": "Y5Ga2Bi", "space_group": "I4/mcm", "share_of_atoms": 0.5, "formation_energy_eV_per_atom": -0.722, "structure_is_from": "Alexandria"}], "energy_above_that_mixture_meV_per_atom": 16}, "structure": {"cell": {"a": 8.079, "b": 12.178, "c": 4.622}, "sites": [["Y", "2a", 0, 0, 0], ["Y", "4g", 0.1508, 0.2911, 0], ["Y", "4h", 0.1911, 0.5662, 0.5], ["Ga", "2c", 0, 0.5, 0], ["Bi", "4h", 0.0733, 0.827, 0.5]], "relaxed_in": "r²SCAN+rVV10", "before_relaxation": {"source": "a calculated one from the Alexandria database", "space_group": "Pbam", "cell": {"a": 8.228, "b": 12.224, "c": 4.615}, "sites": [["Y", "2a", 0, 0, 0], ["Y", "4g", 0.1497, 0.2899, 0], ["Y", "4h", 0.1909, 0.5631, 0.5], ["Ga", "2c", 0, 0.5, 0], ["Bi", "4h", 0.0743, 0.8259, 0.5]]}}, "notes_on_the_results": {"notes": ["The formation energy is relative to hcp Y (ferromagnetic in r²SCAN+rVV10, unlike the real metal; the moments lower that metal by about 40 meV per Y atom), α-Ga and rhombohedral Bi.", "The crystal lies 44 meV per atom above another structure of this formula, one built by analogy with a form of Ce₅GeBi₂, in space group Pnma. That structure has a formation energy of −0.834 eV per atom and 28.2 Å³ per atom, and is listed with 32 atoms in its primitive cell. On its own mesh of k-points, that structure's gap is zero in r²SCAN+rVV10 (a full calculation may find another magnetic order, and a gap that differs by about 1 eV)."]}, "run_times": {"relaxation_and_ground_state": ["The learned potential PET-MAD, first guess at the structure, which DFT may not use (16 atoms): 10 s on 4 vCPUs (AMD EPYC).", "Our DFT code, r²SCAN+rVV10 single point (16 atoms, 24 k-points, spin-polarised): 86 s on 4 vCPUs (Intel Xeon).", "Our DFT code, r²SCAN+rVV10 single point, 29 runs: from 11 s (16 atoms, 192 k-points) to 4.5 min (32 atoms, 72 k-points, spin-polarised, light settings) on 16 vCPUs (Intel Xeon), summing to 56 min.", "Our DFT code, r²SCAN+rVV10 relaxation, 4 runs (16 atoms, 96 k-points): from 25 s (5 steps) to 5.0 min (spin-polarised, 7 steps) on 16 vCPUs, summing to 8.3 min.", "Our DFT code, r²SCAN+rVV10 single point (16 atoms, 120 k-points, spin-polarised, light settings): 4.5 min on 16 vCPUs (Intel Xeon).", "Our DFT code, r²SCAN+rVV10 single point with band energies (16 atoms, 192 k-points, bands at 126 k-points, spin-polarised): 2.6 min on 16 vCPUs (Intel Xeon).", "Our DFT code, r²SCAN+rVV10 single point with density of states (16 atoms, 48 k-points, 384-point k-mesh for the density of states, spin-polarised): 53 s on 16 vCPUs (Intel Xeon).", "Our DFT code, r²SCAN+rVV10+SOC single point with density of states (16 atoms, 48 k-points, 384-point k-mesh for the density of states): 3.3 min on 16 vCPUs (Intel Xeon).", "Together these used 20 vCPU-hours."]}}